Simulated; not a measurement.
{"formula": "CoSb2O6", "space_group": "P4_2/mnm", "property": "surface energy and band edges", "of": {"face": "(1 0 0)", "termination": "3 O, with CoSb2 at 0.91 Å beneath it as cut"}, "method": {"name": "r²SCAN+U (U = 2.3 eV on Co) on a slab", "program": "dft", "known_error": "Magnets with a gap are untested, and on ten faces of other crystals ionisation energies were on average 0.8 eV too low in r²SCAN and 0.4 eV off in HSE06, and up to 1.7 and 1.1 too low. No slab in those tests had a U."}, "notes": ["The slab was started in the crystal's magnetic order, and no other was tried at the face.", "The band edges are the crystal's own, and leave out the face's states in the gap.", "The moments are sizes, for each element's outermost atoms, however deep those lie. Each is within a sphere whose radius is about 0.4 of its atom's shortest bond, so a change in that bond at the face changes the value by that alone.", "The cut breaks 9.2 Sb–O (1.99 Å) and 4.6 Co–O (2.05 Å) bonds per nm², for the two new faces together.", "The slab is bare and stoichiometric. A learned potential (PET-OMat) chose its cut and starting positions, from which r²SCAN+U relaxed it, with its middle held. A reconstruction may have been missed.", "The values leave out spin–orbit coupling.", "The remaining notes are on the crystal's structure and ground state.", "In our tests on oxides, the gap in r²SCAN with a U missed measured ones by 0.5 eV on average, and was about as often too wide as too narrow.", "r²SCAN+U can choose the wrong magnetic order, or give one to a crystal that really has none."], "caution": "Some of these results are doubtful; see the notes after them.", "values": {"surface_energy_J_per_m2": 1.43, "ionisation_energy_eV": 7.9, "electron_affinity_eV": 6.72, "gap_at_face_eV": 0.98, "filled_surface_states_above_valence_top_eV": 0.19, "tensile_surface_stress_averaged_over_directions_N_per_m": 1.5, "outer_atoms_move_out_from_slab_middle_A": {"O": {"least": 0.06, "greatest": 0.17}}, "moment_within_spheres_of_topmost_atoms_μB": {"Co": 2.58}, "their_moment_within_spheres_in_the_crystal_μB": {"Co": 2.61}}, "structure": {"cell": {"a": 4.671, "c": 9.327}, "sites": [["Co", "2a", 0, 0, 0], ["Sb", "4e", 0, 0, 0.3322], ["O", "4f", 0.3105, 0.3105, 0], ["O", "8j", 0.3011, 0.3011, 0.3266]], "relaxed_in": "r²SCAN+U (U = 2.3 eV on Co)", "starting_structure": "a measured one from the Crystallography Open Database", "slab": {"atoms": 108, "thickness_A": 28.0, "surface_cell": {"a": 4.67, "b": 9.33, "gamma": 90.0}}}, "ground_state": {"method": "r²SCAN+U", "program": "dft", "energy_above_hull_meV_per_atom": 0, "magnetic_order": "antiferromagnetic"}, "notes_on_the_results": {"notes": ["A calculation of the band edges in HSE06 failed.", "In the slab's middle, the orbitals that have a U started from the crystal's own filling. Near its faces they went on from a thinner slab's, which had started from that too. The free atoms were slightly shaken. Some or all of the outer Co ions ended in another filling than the crystal's. The outer ions' other fillings weren't searched, and one may lie lower."]}, "run_times": {"this_property": ["The learned potential PET-OMat, first guess at the structure, which DFT may not use (36 atoms): 11 s on 4 vCPUs (Intel Xeon).", "The learned potential PET-OMat, screening and relaxations of candidate slabs, 4 runs: from 56 s (at most 96 atoms, 1 face) to 4.9 min (at most 200 atoms, 8 faces) on 16 vCPUs, summing to 9.3 min.", "r²SCAN+U relaxation in a fixed cell, 11 runs (spin-polarised): from 68 s (36 atoms, 45 k-points, 5 steps) to 17 min (144 atoms, 4 k-points, cell with vacuum, 6 steps) on 16 vCPUs (AMD EPYC), summing to 62 min.", "r²SCAN+U single point, 16 runs (spin-polarised): from 27 s (36 atoms, 45 k-points) to 13 min (144 atoms, 12 k-points, cell with vacuum) on 16 vCPUs (AMD EPYC), summing to 49 min.", "r²SCAN+U single point with band energies, 4 runs (spin-polarised): from 29 s (36 atoms, 45 k-points, bands at 1 k-point) to 9.0 min (108 atoms, 15 k-points, bands at 22 k-points, cell with vacuum) on 16 vCPUs (AMD EPYC), summing to 25 min.", "HSE06 single point (36 atoms, 45 k-points, spin-polarised): 2.4 min on 16 vCPUs (AMD EPYC).", "HSE06 single point, unfinished, 2 runs (72 atoms, 6 k-points, spin-polarised, cell with vacuum): 15 h each on 16 vCPUs (AMD EPYC).", "HSE06 single point, with its SCF unconverged (72 atoms, 8 k-points, spin-polarised, cell with vacuum): 17 min on 32 vCPUs (AMD EPYC).", "HSE06 single point (72 atoms, 8 k-points, spin-polarised, cell with vacuum): 4.0 h on 32 vCPUs (AMD EPYC).", "Together these used 656 vCPU-hours.", "These runs were for 4 cuts of its faces together."]}}